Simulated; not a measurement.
{"formula": "Zn3BeTe4", "space_group": "I-42m", "property": "Raman spectrum", "method": {"name": "harmonic modes at Γ, from force constants by displacements in r²SCAN+rVV10, and Born charges and Raman tensors by perturbation theory in r²SCAN, with Placzek's formula for a powder's areas at 532 nm and 300 K, off resonance", "program": "The DFT code, with our own scripts for the modes, their symmetries and their areas", "known_error": "In our tests on 40 insulators, half of 110 measured Raman lines were met within 1.4%, and nine in ten within 7%; the line of largest area was the one that is measured strongest in 8 of 10 crystals (whose spectra we took from memory), and no efficiency was set against a measured one."}, "notes": ["Strongest means of largest area. Widths aren't calculated, and a narrow line may stand taller.", "Only a few kinds of bond are examined in naming a mode's motion, so it may also stretch others.", "Stability away from Γ wasn't calculated.", "The values leave out spin–orbit coupling.", "The remaining notes are on the crystal's structure and ground state.", "The gap in r²SCAN+rVV10 is typically 20 to 30% too narrow, by our tests.", "With spin–orbit coupling a gap in r²SCAN+rVV10 is usually too narrow, so it needn't be nearer the real one than the gap without."], "caution": "Some of these results are doubtful; see the notes after them.", "structure": {"cell": {"a": 5.972, "c": 11.918}, "sites": [["Zn", "2a", 0, 0, 0], ["Zn", "4d", 0, 0.5, 0.25], ["Be", "2b", 0, 0, 0.5], ["Te", "8i", 0.2368, 0.2368, 0.3802]], "relaxed_in": "r²SCAN+rVV10", "starting_structure": "a calculated one from the Alexandria database"}, "values": {"lines_allowed_by_symmetry": 14, "strongest_line_cm-1": 89, "strongest_line_percent_of_area": 22, "strongest_line_efficiency_1e-9_per_cm_per_sr": 310, "total_efficiency_1e-9_per_cm_per_sr": 1400, "lines": [{"frequency_cm-1": 62, "symmetry": "E", "area_percent_of_strongest": 54, "kinetic_energy_and_motion": "Te 58%, Zn 42%"}, {"frequency_cm-1": 76, "symmetry": "B1", "area_percent_of_strongest": "<1", "kinetic_energy_and_motion": "Zn 54%, Te 46%"}, {"frequency_cm-1": 89, "symmetry": "E", "area_percent_of_strongest": 100, "kinetic_energy_and_motion": "Te 67%, Zn 31%"}, {"frequency_cm-1": 89, "symmetry": "B2", "area_percent_of_strongest": 83, "kinetic_energy_and_motion": "Te 59%, Zn 38%"}, {"frequency_cm-1": 133, "symmetry": "A1", "area_percent_of_strongest": 77, "kinetic_energy_and_motion": "Te 100%"}, {"frequency_cm-1": 149, "symmetry": "A1", "area_percent_of_strongest": 39, "kinetic_energy_and_motion": "Te 100%"}, {"frequency_cm-1": 174, "symmetry": "E", "area_percent_of_strongest": 5, "kinetic_energy_and_motion": "Zn 82%, Te 17%; stretches Zn–Te"}, {"frequency_cm-1": 177, "symmetry": "B2", "area_percent_of_strongest": 6, "kinetic_energy_and_motion": "Zn 51%, Te 49%; stretches Zn–Te"}, {"frequency_cm-1": 181, "symmetry": "E", "area_percent_of_strongest": "<1", "kinetic_energy_and_motion": "Zn 57%, Te 43%; stretches Zn–Te"}, {"frequency_cm-1": 184, "symmetry": "E", "area_percent_of_strongest": 2, "kinetic_energy_and_motion": "Zn 60%, Te 40%; stretches Zn–Te"}, {"frequency_cm-1": 188, "symmetry": "B2", "area_percent_of_strongest": "<1", "kinetic_energy_and_motion": "Zn 82%, Te 18%; stretches Zn–Te"}, {"frequency_cm-1": 196, "symmetry": "B1", "area_percent_of_strongest": 1, "kinetic_energy_and_motion": "Te 54%, Zn 46%; stretches Zn–Te"}, {"frequency_cm-1": 421, "symmetry": "E", "area_percent_of_strongest": 71, "kinetic_energy_and_motion": "Be 96%; stretches Be–Te"}, {"frequency_cm-1": 437, "symmetry": "B2", "area_percent_of_strongest": 23, "kinetic_energy_and_motion": "Be 96%; stretches Be–Te"}], "optical_modes_by_where_symmetry_allows_them": {"Raman": "2A1 + 2B1", "Raman and infrared": "4B2 + 6E", "neither Raman nor infrared": "A2"}, "mean_electronic_permittivity": 7.6}, "ground_state": {"method": "r²SCAN+rVV10", "program": "dft", "energy_above_hull_meV_per_atom": 6, "magnetic_order": "none"}, "notes_on_the_results": {"notes": ["The line at 89 cm⁻¹ is 83% as strong as the strongest, so a small error could make them change places.", "A spectrum might not resolve the strongest and the line at 88.8 cm⁻¹. As one line, they would have an efficiency of 567 × 10⁻⁹ per cm and steradian, but only vibrations that symmetry makes equal count as one line here.", "For the three strongest lines, the sites with at least 15% of the kinetic energy are: Te (67%) and Zn2 (30%) in the E line at 89 cm⁻¹; Te (59%) and Zn1 (37%) in the B2 line at 89 cm⁻¹; Te (100%) in the A1 line at 133 cm⁻¹. An element's sites are numbered in the structure's order.", "With a least direct gap of only 2.36 eV in r²SCAN+rVV10, the Raman strengths are rough, and in our test a gap of 1.2 eV gave ZnO the wrong strongest line. They grow fast as a gap narrows, so any error in the gap shows in them, and a laser of 2.33 eV that is near the real gap, or above it, gives other strengths, by resonance.", "Polar modes are given at their transverse frequencies, with only the Raman area that is scattered within about 15 cm⁻¹ of those. Their longitudinal and oblique waves scatter at other frequencies, up to 448 cm⁻¹, and are left out of the lines, the total and the shares."]}, "run_times": {"this_property": ["r²SCAN+rVV10 finite-difference Γ-point phonons with their ground state (8 atoms, 75 k-points): 34 s on 16 vCPUs (AMD EPYC).", "r²SCAN DFPT permittivity and Born charges with their ground state (8 atoms, 75 k-points, 7×7×7 k-mesh for the density and further k-points of its own for the field's response): 2.1 min on 4 vCPUs (AMD EPYC).", "r²SCAN DFPT Raman tensors and χ⁽²⁾ with their ground state (8 atoms, 4×4×4 k-mesh, 6×6×6 k-mesh for the density and further k-points of its own for the field's response): 6.2 min on 16 vCPUs (Intel Xeon).", "Together these used 1.9 vCPU-hours."]}}